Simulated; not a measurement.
{"what": "The passage of one Mn atom through graphene with a four-atom hole (one C and its three neighbours) whose 6 rim atoms each carry one H.", "series": ["Metals through graphene with a four-atom hole (one C and its three neighbours) whose 6 rim atoms each carry one H (the metal changes)", "Mn through openings in graphene (the opening changes)"], "method": "Plane-wave PAW DFT in our DFT code, with a smooth cutoff about 510 eV, Gaussian smearing of 0.05 eV, a dipole correction and a search for lower electronic states at each minimum and top. Structures, and every value that names no other method, are from r²SCAN+rVV10 on a shifted 2×2 k-mesh, at its own lattice constant. The values of HSE06+rVV10, rev-vdW-DF2, RPBE are single points at those structures, and not their own minima or saddles. HSE06's rVV10 has our DFT code's own fitted damping. RPBE has no dispersion. Each value under energies includes the change that r²SCAN+rVV10 gave on a shifted 4×4 k-mesh. The periodic cell is neutral, with one guest, and the sheet free-standing, with no substrate, metal film or field. Energies are static, with no zero-point or thermal terms, and with collinear spin and no spin–orbit coupling.", "search": "The learned potential PET-MAD-S 1.6 proposed the structures: it dropped the atom on up to ten spots of each face (or of one, where they're alike) and put it at 16 random places in the sheet, all within 3.0 Å of the defect's middle, and relaxed 5 ways through, of which 2 had their minima relaxed in DFT. The minima and tops given here were then relaxed in r²SCAN+rVV10, with every atom free and the cell fixed, the tops by a climbing elastic band. The atom was also dropped into the widest channel in r²SCAN+rVV10 itself. The path is the lowest over all those hops, which may be joined through copies by symmetry. Hops that looked far lower than the highest weren't climbed. No path was tried on which the atom stays behind in place of one of the sheet's, so a lower route may exist.", "lab_check": "The barriers are unchecked, as we found no measured one for a metal's passage through a known opening. Against related measurements, mostly on supported sheets or bulk crystals, r²SCAN+rVV10 missed two of our marks. Taking a top under the free atom's energy plus 0.3 eV as passable, it gave 4 of 5 reported outcomes (3 of them inferred with DFT's help), but not the only one that was blocked, Au at bilayer silica. For K on graphene it gave a binding 46% (0.46 eV) stronger, and a height just over 7% lower, than those on graphite, against marks of 25% and 7%. It met our marks on 6 bond lengths in graphene's holes (1.2% off on average; 4 are EXAFS fits of N-doped carbon powders) and on adatoms' sites and magnetism (5 of 6 right, but not Co's site).", "known_errors": "The search can miss a lower path or minimum. A second one, with other random starts and twice the effort, moved 5 of 58 random cases' barriers by over 0.1 eV: one down by 0.4 eV (53%), and four up by 8 to 14%. Another learned potential led DFT to a barrier over 0.1 eV lower in 2 of 27 (by 4 to 5%), and to such a deeper minimum in 1 of 28 (by 7% of its binding). Cells about twice as large moved 10 barriers by 0.05 eV on average (1.5% of their mean, but 45% of the smallest), and their binding energies by up to 7%, though the cases that depend most on the k-mesh weren't among them. In 4 cases VASP, on the same structures, differed by up to 0.02 eV in the barrier (at most 8%) and up to 0.13 eV in the binding energy (29% of that one).", "definitions": "A minimum counts if the guest has pulled none of the sheet's atoms from its place and lies within 3.8 Å of the defect's axis, or else only where no other was found. A landing is the lowest such one that an atom dropped from that side relaxed into, which can lie within the sheet, or at which the proposed paths stopped at over 0.5 Å from the middle on that side, if the way from there has the same top. A barrier is the path's top over that landing, so it leaves out the energy to get away again afterwards. The binding energy is the free atom's and the empty sheet's, less that of the deepest minimum that counts, which needn't lie on the path. A height is over the sheet's middle plane, as that lies about the atom. The solid metal is Mn started in its antiferromagnetic γ form, which in r²SCAN+rVV10 slides to bcc.", "empty_sheet": {"cell": "C68H6", "unstrained_lattice_constant_A": 2.455, "faces_are_alike": true, "widest_straight_channel_radius_to_the_nuclei_A": 1.66, "buckling_A": 1.85, "cell_moment_muB": {"r²SCAN+rVV10": 2.0, "HSE06+rVV10": 2.0, "rev-vdW-DF2": 2.0, "RPBE": 2.0}, "work_function_of_the_upper_face_eV": 4.23, "about": "This is the lowest form that was found from starts near the plain cut. One whose atoms have hopped to other sites could be lower.", "largest_move_as_the_opening_relaxed_A": 1.59}, "free_atom_moment_muB": {"r²SCAN+rVV10": 5.0, "HSE06+rVV10": 5.0, "rev-vdW-DF2": 5.0, "RPBE": 5.0}, "energies": {"barrier_from_above_eV": {"r²SCAN+rVV10": 0.81, "HSE06+rVV10": 0.87, "rev-vdW-DF2": 0.54, "RPBE": 0.59}, "binding_energy_eV": {"r²SCAN+rVV10": 1.23, "HSE06+rVV10": 0.96, "rev-vdW-DF2": 1.05, "RPBE": 0.59}, "top_over_the_free_atom_eV": {"r²SCAN+rVV10": -0.41, "HSE06+rVV10": -0.09, "rev-vdW-DF2": -0.51, "RPBE": -0.01}, "deepest_minimum_over_the_solid_metal_eV": {"r²SCAN+rVV10": 2.23}, "top_over_the_solid_metal_eV": {"r²SCAN+rVV10": 3.04}, "deepest_minimum_over_an_adatom_on_the_perfect_sheet_eV": {"r²SCAN+rVV10": -0.82, "HSE06+rVV10": -0.92, "rev-vdW-DF2": -0.85, "RPBE": -0.83}, "top_over_an_adatom_on_the_perfect_sheet_eV": {"r²SCAN+rVV10": 0.0, "HSE06+rVV10": -0.05, "rev-vdW-DF2": -0.31, "RPBE": -0.24}}, "agreement": {"barrier_from_above": "The 4 functionals span 0.33 eV (41% of r²SCAN+rVV10's value), and agree on the sign.", "binding_energy": "The 4 functionals span 0.64 eV (52% of r²SCAN+rVV10's value), and agree on the sign.", "top_over_the_free_atom": "The 4 functionals span 0.50 eV (122% of r²SCAN+rVV10's value), and agree on the sign."}, "rates": {"about": "log₁₀ of the passages a second of an atom at the upper landing, by Arrhenius's law with an assumed, and not calculated, attempt frequency of 10¹³ per second. It leaves out getting away on the far side, and the atom's leaving by easier ways.", "at_100_C": {"r²SCAN+rVV10": 2.1, "HSE06+rVV10": 1.2, "rev-vdW-DF2": 5.7, "RPBE": 5.0, "spread_in_decades": 4.5}, "at_400_C": {"r²SCAN+rVV10": 6.9, "HSE06+rVV10": 6.5, "rev-vdW-DF2": 9.0, "RPBE": 8.6, "spread_in_decades": 2.5}}, "landing_from_above": {"height_A": 1.66, "nearest_neighbours_A": {"C": [2.32, 2.33, 2.5, 2.51]}, "guest_hirshfeld_moment_muB": 5.47, "guest_bader_charge_e": 0.65, "largest_move_of_a_sheet_atom_A": 1.75, "cell_moment_muB": {"r²SCAN+rVV10": 5.0, "HSE06+rVV10": 5.0, "rev-vdW-DF2": 5.0, "RPBE": 5.0}, "work_function_of_the_upper_face_eV": 4.25}, "top_of_the_path": {"height_A": 0.61, "nearest_neighbours_A": {"H": [2.17, 2.18], "C": [2.19, 2.23, 2.39]}, "guest_hirshfeld_moment_muB": 4.61, "guest_bader_charge_e": 1.06, "largest_move_of_a_sheet_atom_A": 1.56, "cell_moment_muB": {"r²SCAN+rVV10": 5.0, "HSE06+rVV10": 5.0, "rev-vdW-DF2": 4.47, "RPBE": 4.9}, "work_function_of_the_upper_face_eV": 3.91, "energy_of_bending_the_sheet_alone_eV": 1.21}, "path": {"about": "From above to below, in r²SCAN+rVV10, without the finer mesh. Energies count from the landing from above, and the images' include the smearing's entropy.", "steps": [{"minimum_eV": 0.0, "height_A": 1.66, "nearest_neighbours_A": {"C": [2.32, 2.33, 2.5, 2.51]}}, {"hop": "a copy of another by symmetry", "top_eV": 0.84, "images_height_A": [1.66, 1.14, 0.61, 0.76, 0.84, 0.18, 0.83, 0.77], "images_eV": [0.02, 0.18, 0.84, 0.53, 0.57, 0.73, 0.57, 0.53], "images_cell_moment_muB": [5.0, 5.0, 5.0, 5.0, 5.0, 3.0, 5.0, 5.0], "its_dips_relaxed": [{"minimum_eV": 0.53, "height_A": 0.75, "nearest_neighbours_A": {"C": [2.12, 2.15]}}]}, {"minimum_eV": 0.53, "height_A": 0.75, "nearest_neighbours_A": {"C": [2.12, 2.15]}}, {"hop": "a copy of another by symmetry", "top_eV": 0.81, "images_height_A": [0.75, 0.61, -0.11, 0.04, 0.28, 0.97], "images_eV": [0.53, 0.62, 0.75, 0.81, 0.72, 0.48], "images_cell_moment_muB": [5.0, 5.0, 3.0, 3.0, 3.0, 5.0]}, {"minimum_eV": 0.48, "height_A": 0.97, "nearest_neighbours_A": {"C": [2.09, 2.11]}}, {"hop": "a copy of another by symmetry", "top_eV": 0.82, "images_height_A": [0.97, 0.28, 0.09, -0.14, -0.17, -0.76, -0.58, -1.16, -1.66], "images_eV": [0.48, 0.72, 0.81, 0.77, 0.75, 0.53, 0.82, 0.13, 0.0], "images_cell_moment_muB": [5.0, 3.0, 3.0, 3.0, 3.0, 5.0, 5.0, 5.0, 5.0], "its_dips_relaxed": [{"minimum_eV": 0.53, "height_A": -0.73, "nearest_neighbours_A": {"C": [2.12, 2.15]}}]}, {"minimum_eV": 0.0, "height_A": -1.66, "nearest_neighbours_A": {"C": [2.32, 2.33, 2.5, 2.51]}}], "crosses_this_far_from_the_axis_A": 0.8, "higher_paths_tops_eV": [1.07, 1.07]}, "structures": {"about": "Cartesian positions in Å, from r²SCAN+rVV10, of the guest and of 24 of the sheet's atoms about its way.", "cell": [[14.728, 0.0, 0.0], [-7.364, 12.755, 0.0], [0.0, 0.0, 14.0]], "empty": ["C -1.37 2.21 0.92", "C -1.26 3.55 0.54", "C 1.23 -2.29 -0.92", "C 2.45 -2.87 -0.54", "C 2.52 0.05 -0.02", "C 3.68 -0.70 -0.20", "C 1.30 2.16 0.02", "C 2.51 1.45 0.00", "C 1.24 3.54 0.20", "C 3.68 -2.13 -0.35", "C -3.67 -0.69 0.25", "C -3.65 -2.11 0.00", "C -2.43 -2.83 -0.25", "C -2.55 0.05 0.67", "C -2.54 1.46 0.68", "C 0.00 -4.30 -0.33", "C -1.23 -2.23 -0.67", "C -0.01 -2.93 -0.68", "H -1.23 -1.19 -0.97", "H -1.65 -0.47 0.97", "H -0.54 1.70 1.38", "H 0.41 1.59 -0.18", "H 1.58 -0.44 0.17", "H 1.20 -1.31 -1.38"], "landing_from_above": ["Mn 1.88 -1.05 1.05", "C -1.30 2.17 0.68", "C -1.24 3.53 0.35", "C 1.17 -2.28 -0.79", "C 2.45 -2.88 -0.57", "C 2.57 0.13 -0.83", "C 3.72 -0.68 -0.59", "C 1.33 2.22 -0.52", "C 2.53 1.52 -0.50", "C 1.24 3.55 -0.08", "C 3.69 -2.13 -0.53", "C -3.68 -0.70 0.38", "C -3.67 -2.12 0.18", "C -2.45 -2.85 -0.04", "C -2.54 0.05 0.70", "C -2.51 1.45 0.63", "C -0.01 -4.30 -0.07", "C -1.26 -2.26 -0.47", "C -0.05 -2.95 -0.45", "H -1.26 -1.24 -0.82", "H -1.63 -0.46 0.99", "H -0.41 1.64 0.95", "H 0.44 1.72 -0.87", "H 1.82 -0.16 -1.54", "H 1.03 -1.49 -1.49"], "top_of_the_path": ["Mn 0.03 -0.79 0.27", "C -1.30 2.20 0.74", "C -1.23 3.56 0.42", "C 1.16 -2.27 -0.87", "C 2.45 -2.86 -0.53", "C 2.56 0.15 -0.73", "C 3.69 -0.67 -0.49", "C 1.34 2.24 -0.45", "C 2.53 1.53 -0.42", "C 1.24 3.56 -0.01", "C 3.66 -2.12 -0.48", "C -3.65 -0.71 0.28", "C -3.67 -2.12 0.08", "C -2.48 -2.88 -0.15", "C -2.47 0.02 0.66", "C -2.46 1.45 0.62", "C -0.02 -4.32 -0.16", "C -1.29 -2.32 -0.69", "C -0.06 -3.00 -0.64", "H -1.39 -1.39 -1.27", "H -1.81 -0.48 1.38", "H -0.38 1.68 0.99", "H 0.45 1.74 -0.82", "H 1.76 -0.17 -1.36", "H 1.14 -1.66 -1.77"]}, "run_times": ["relaxation with r²SCAN+rVV10 in our DFT code (2 atoms): 4 s on 8 vCPUs (AMD EPYC).", "starting structures, relaxed by the learned potential PET-MAD-S 1.6 (74 atoms): 132 s on 4 vCPUs (AMD EPYC).", "r²SCAN+rVV10 relaxations in our DFT code, with searches for lower electronic states, 24 runs (74 to 75 atoms): 237 to 1,004 s each on 16 vCPUs (AMD EPYC, Intel Xeon).", "a search for resting places and paths, by the learned potential PET-MAD-S 1.6 (75 atoms): 1,545 s on 8 vCPUs (AMD EPYC).", "r²SCAN+rVV10 climbing elastic band in our DFT code, with a search for lower electronic states at its top, 5 runs (75 atoms): 1,216 to 2,290 s each on 16 vCPUs (AMD EPYC, Intel Xeon).", "single points in our DFT code, with searches for lower electronic states, by r²SCAN+rVV10, rev-vdW-DF2, RPBE, 4 runs (1 to 75 atoms): 64 to 537 s each on 16 vCPUs (AMD EPYC, Intel Xeon).", "HSE06+rVV10 single point in our DFT code, started from r²SCAN+rVV10's, with searches for lower electronic states, 3 runs (1 to 75 atoms): 12 to 47 s each on one H200.", "HSE06+rVV10 single point in our DFT code, started from r²SCAN+rVV10's, with searches for lower electronic states (75 atoms): 30 s on one H100.", "single points in our DFT code, with searches for lower electronic states, by r²SCAN+rVV10 (74 atoms): 190 s on 16 vCPUs (AMD EPYC).", "r²SCAN+rVV10 relaxation of the solid metal in our DFT code (2 atoms): 24 s on 8 vCPUs (AMD EPYC)."]}